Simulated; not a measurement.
{"formula": "TcI4", "space_group": "P2/c", "property": "altermagnetism and spin splitting", "method": {"name": "r²SCAN+rVV10", "program": "dft", "known_error": "Its classing of a given order agreed with a second analysis for all 137 antiferromagnets in our tests, so it is as sure as the calculated order and structure."}, "notes": ["These values belong to the calculated collinear order, which may well not be the real one, and another order would have others.", "The values leave out spin–orbit coupling.", "The remaining notes are on the crystal's structure and ground state.", "Without a U, the gap in r²SCAN+rVV10 of a compound with moments on an open d shell can be several times too narrow.", "With spin–orbit coupling a gap in r²SCAN+rVV10 is usually too narrow, so it needn't be nearer the real one than the gap without.", "r²SCAN+rVV10 can choose the wrong magnetic order, or give one to a crystal that really has none."], "caution": "The crystal's structure or ground state is in some doubt; see the notes after the results.", "values": {"is_altermagnet": false, "largest_spin_moment_within_a_sphere_μB": 2.07}, "structure": {"cell": {"a": 6.922, "b": 8.047, "c": 6.843, "beta": 108.08}, "sites": [["Tc", "2e", 0, 0.1409, 0.25], ["I", "4g", 0.2327, 0.116, 0.9934], ["I", "4g", 0.2504, 0.3644, 0.4721]], "relaxed_in": "r²SCAN+rVV10", "starting_structure": "a calculated one from the Alexandria database"}, "ground_state": {"method": "r²SCAN+rVV10", "program": "dft", "energy_above_hull_meV_per_atom": 0, "magnetic_order": "antiferromagnetic"}, "notes_on_the_results": {"notes": ["In the calculated order, spins are parallel out to 4.10 Å, and opposed in all of the Tc–Tc pairs at 6.72 Å and in none at 6.84 Å. The real crystal's pattern can be another.", "It isn't an altermagnet, since a translation takes one spin's atoms to the other's, which makes the two spins' bands the same at every k-point. None of the orders that were searched is one.", "The remaining notes are on the crystal's structure and ground state.", "The ground state's band edges weren't searched for again with spin–orbit coupling, so its gap with that may be too wide."]}}